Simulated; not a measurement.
{"material": "CuAu(101) on Y₂O₃(110) (bixbyite structure)", "family": "metal films on oxides and halides", "design": {"metal": "CuAu(101)", "substrate": "Y2O3(110)"}, "interface": "CuAu(101) on Y₂O₃(110) (bixbyite structure)", "metal_structure": "L1₀", "model": "A clean film on a clean face, at 0 K. It is strained to a common cell with at least six of its atoms to a layer, and never to a smaller one or a multiple of that, even where the two lattices match, so it usually meets the face at many different sites. The work of adhesion is the work to part them, or twice the metal's surface energy if that is less. The contact angle follows from it by the Young–Dupré equation.", "method": "r²SCAN+rVV10 with PAW at 450 eV, in the DFT code. The learned potential PET-MAD searched for the face's reconstruction and the film's placing, and DFT relaxed the lowest that it found, with the ceramic's lower half held and the film's outer layers rigid. There is no dipole correction. Each material's crystal and surface energy, and an insulator's band edges, were calculated once beforehand, and aren't among this design's timed runs.", "check_against_measurements": {"summary": "The work of adhesion was compared with published wetting, mostly read at second hand (Harding 1970, Ogino 1973, Li 1992, Gladkikh 2015, and others). Nearly all is of liquid drops, whose works were divided by 0.78, the median ratio of the liquids' measured tensions to the calculated surface energies. On 46 pairs, changes were 0.73 J/m² off, against 0.84 for predicting none, but changes of substrate alone were no better than predicting none, and Fe, Co and Ni on silica came out about 1 J/m² too low. So the least change is supported only for a change of metal. A single contact angle, fitted to all pairs, does better, at 0.60. Pairs that reacted in the laboratory were left out, though some are allowed here, such as Ti on MgO. The angle was not scored, and the height and the barrier are unchecked. Three pairs that were found later, on Y₂O₃ and BaTiO₃, were missed by 0.4 to 0.6 J/m², and leave those figures nearly as they are. Only 16 of the listed crystals were compared, so the rest are unchecked, as are films of Sb, Bi and compounds.", "properties": {"work of adhesion": {"bar": "missed, with an error in a change of 0.73 J/m² where at most 0.45 was allowed, and 73% of signs right where 80% were needed", "least_change_taken_as_resolved": "0.8 J/m²"}}, "failed": {"a work of adhesion's change between two substrates": "an error in a change of 0.68 J/m², against a bar of 0.45 and 0.60 for predicting no change"}}, "warnings": ["To fit the cell, the film is strained by over 7% in one direction, far more than a thick film would hold. The work to part is that strained film's, while the metal's surface energy, which sets the contact angle and caps the work of adhesion, is the unstrained one.", "The film is perfectly ordered, and none of its elements is let gather at a face. Its contact angle is only formal."], "work_of_adhesion_J_per_m2": 1.09, "work_to_part_J_per_m2": 1.09, "work_to_part_before_sides_relax_J_per_m2": 1.48, "work_to_part_by_PET_MAD_J_per_m2": 0.72, "given_back_as_sides_relax_J_per_m2": {"film": 0.25, "ceramic": 0.14}, "contact_angle_degrees": 103, "metal_surface_energy_J_per_m2": 1.41, "ceramic_surface_energy_mean_of_both_faces_J_per_m2": 1.51, "first_layer_above_highest_ceramic_atom_angstrom": 2.29, "first_layer_to_nearest_ceramic_atom": {"Au–O": {"least_angstrom": 2.34, "mean_angstrom": 3.14, "film_atoms": 6, "film_atoms_near_the_least": 1, "near_means_within_angstrom": 0.35}, "Au–Y": {"least_angstrom": 3.02, "mean_angstrom": 3.28, "film_atoms": 6, "film_atoms_near_the_least": 4, "near_means_within_angstrom": 0.35}, "Cu–O": {"least_angstrom": 1.95, "mean_angstrom": 2.77, "film_atoms": 6, "film_atoms_near_the_least": 3, "near_means_within_angstrom": 0.35}, "Cu–Y": {"least_angstrom": 2.91, "mean_angstrom": 3.12, "film_atoms": 6, "film_atoms_near_the_least": 5, "near_means_within_angstrom": 0.35}}, "in_the_top_angstrom_of_a_cell_of_the_bare_face": "6 O and 4 Y", "area_angstrom2": 79.2, "film_principal_strains": [0.0737, -0.0476], "angle_as_laid_between_film_shortest_in_plane_bond_and_face_shortest_repeat_degrees": 15.8, "k_mesh": [3, 3, 1], "electron_barrier_with_HSE06_edges_eV": 2.69, "ceramic_HSE06_gap_on_its_mesh_eV": 5.69, "barrier_range_over_the_middle_atoms_eV": 0.3, "barrier_definition": "The bulk's HSE06 conduction edge, lined up on the electrostatic potential at the slab's middle atoms, less the slab's r²SCAN+rVV10 Fermi level. The range is the span of those atoms' line-ups. That span is between single sites of a thin, relaxed slab, and isn't the mean's error. In 173 test designs the innermost atoms alone moved the mean by at most about 0.25 eV.", "bulk_HSE06_and_r2SCAN_edges_seconds_on_16_CPUs": 275, "crystals": ["CuAu is indexed in P4/mmm, with a = 2.845 Å, c = 3.533 Å, as DFT relaxed it. It started from the Crystallography Open Database's entry 9004223, which PET-MAD relaxed first."], "structure_relaxed_by_PET_MAD": {"cell_angstrom": [[-3.055, 8.641, 0.0], [-9.165, 0.0, 0.0], [0.0, 0.0, 33.526]], "elements": ["O", "Y", "O", "O", "Y", "Y", "O", "O", "Y", "O", "Y", "O", "O", "O", "Y", "Y", "O", "O", "O", "Y", "O", "Y", "O", "O", "Y", "Y", "O", "O", "Y", "O", "Y", "O", "O", "O", "Y", "Y", "O", "O", "O", "Y", "O", "Y", "O", "O", "Y", "Y", "O", "O", "Y", "O", "Y", "O", "O", "O", "Y", "Y", "O", "O", "O", "Y", "O", "Y", "O", "O", "Y", "Y", "O", "O", "Y", "O", "Y", "O", "O", "O", "Y", "Y", "O", "O", "O", "Y", "Cu", "Cu", "Cu", "Cu", "Cu", "Cu", "Au", "Au", "Au", "Au", "Au", "Au", "Cu", "Cu", "Cu", "Cu", "Cu", "Cu", "Au", "Au", "Au", "Au", "Au", "Au", "Cu", "Cu", "Cu", "Cu", "Cu", "Cu", "Au", "Au", "Au", "Au", "Au", "Au", "Cu", "Cu", "Cu", "Cu", "Cu", "Cu", "Au", "Au", "Au", "Au", "Au", "Au"], "positions_angstrom": [[-3.92, 4.39, 5.5], [-7.374, 8.434, 5.7], [-6.876, 6.312, 5.565], [-9.703, 2.736, 5.732], [-4.6, 6.423, 5.876], [-7.662, 2.129, 5.909], [-5.504, 1.663, 5.784], [-2.401, 6.682, 6.081], [-1.822, 4.477, 6.059], [-5.33, 8.624, 6.123], [-4.784, 3.307, 7.224], [-8.303, 0.817, 7.447], [-8.297, 7.821, 7.514], [-7.094, 3.423, 7.501], [-7.466, 5.655, 7.609], [-1.335, 1.385, 7.526], [-9.658, 5.267, 7.75], [-5.146, 5.54, 7.792], [-2.595, 3.245, 7.749], [-10.524, 7.386, 7.859], [-2.322, 0.101, 9.156], [-7.428, 2.013, 9.287], [-5.114, 2.201, 9.238], [-2.597, 6.333, 9.424], [-4.58, 0.002, 9.524], [-1.542, 4.313, 9.504], [-9.64, 2.306, 9.548], [-7.107, 6.431, 9.734], [-4.792, 6.62, 9.734], [-9.907, 8.563, 9.817], [-1.72, 1.218, 11.097], [-9.642, 5.394, 11.198], [-7.105, 3.055, 11.22], [-2.582, 3.374, 11.29], [-10.891, 7.281, 11.364], [-4.781, 2.96, 11.364], [-5.115, 5.175, 11.445], [-3.914, 0.801, 11.519], [-3.914, 7.835, 11.528], [-7.44, 5.26, 11.606], [-6.972, 0.014, 12.936], [-10.5, 4.183, 13.008], [-0.719, 1.928, 13.008], [-6.833, 6.793, 13.16], [-7.63, 2.162, 13.274], [-4.577, 6.476, 13.236], [-2.321, 6.166, 13.33], [-5.373, 2.393, 13.487], [-4.769, 0.133, 13.496], [-8.316, 4.315, 13.577], [-10.877, 7.703, 14.897], [-5.259, 5.106, 14.95], [-2.21, 3.532, 14.982], [-4.048, 7.788, 15.019], [-1.321, 1.359, 15.098], [-7.452, 5.678, 15.122], [-3.528, 0.949, 15.212], [-8.145, 1.288, 15.338], [-8.676, 7.557, 15.257], [-4.386, 3.086, 15.359], [-8.468, 4.435, 16.736], [-4.405, 6.33, 16.734], [-11.244, 6.484, 16.754], [-5.616, 2.034, 16.985], [-1.54, 4.329, 17.036], [-7.661, 8.617, 17.047], [-6.591, 6.627, 17.074], [-1.015, 2.125, 17.205], [-7.828, 2.324, 17.364], [-3.787, 4.204, 17.389], [-7.907, 5.612, 18.595], [-3.628, 1.035, 18.882], [-4.02, 7.503, 18.504], [-8.914, 7.606, 18.442], [-4.772, 2.956, 18.836], [-10.97, 7.276, 18.868], [-8.332, 0.981, 19.1], [-10.07, 5.11, 19.098], [-6.809, 3.701, 18.935], [-1.416, 0.859, 18.906], [-8.763, 14.704, 21.488], [-6.682, 9.116, 20.923], [-10.744, 7.539, 21.751], [-7.619, 11.879, 21.695], [-11.628, 10.169, 21.04], [-12.872, 13.453, 21.04], [-4.193, 8.204, 21.603], [-5.069, 11.167, 21.447], [-9.132, 9.69, 21.549], [-6.237, 14.059, 21.462], [-10.201, 12.509, 21.318], [-11.207, 15.576, 21.462], [-6.512, 15.506, 23.7], [-4.588, 9.763, 23.663], [-8.753, 8.214, 23.69], [-5.615, 12.533, 23.639], [-9.639, 11.262, 23.613], [-10.636, 13.977, 23.52], [-6.154, 7.589, 23.615], [-7.132, 10.319, 23.647], [-11.226, 9.149, 23.654], [-8.11, 13.392, 23.714], [-12.197, 11.874, 23.314], [-13.176, 14.584, 23.627], [-8.716, 14.736, 25.81], [-6.679, 8.975, 25.81], [-10.752, 7.535, 25.81], [-7.697, 11.855, 25.81], [-11.771, 10.415, 25.81], [-12.789, 13.296, 25.81], [-4.133, 8.255, 25.81], [-5.151, 11.135, 25.81], [-9.225, 9.695, 25.81], [-6.17, 14.016, 25.81], [-10.243, 12.576, 25.81], [-11.262, 15.456, 25.81], [-7.113, 15.302, 28.026], [-5.076, 9.542, 28.026], [-9.15, 8.102, 28.026], [-6.095, 12.422, 28.026], [-10.168, 10.982, 28.026], [-11.186, 13.862, 28.026], [-6.604, 7.382, 28.026], [-7.622, 10.262, 28.026], [-11.696, 8.822, 28.026], [-8.64, 13.142, 28.026], [-12.714, 11.702, 28.026], [-13.732, 14.582, 28.026]]}, "structure_relaxed_by_DFT": {"cell_angstrom": [[-3.055, 8.641, 0.0], [-9.165, 0.0, 0.0], [0.0, 0.0, 33.526]], "elements": ["O", "Y", "O", "O", "Y", "Y", "O", "O", "Y", "O", "Y", "O", "O", "O", "Y", "Y", "O", "O", "O", "Y", "O", "Y", "O", "O", "Y", "Y", "O", "O", "Y", "O", "Y", "O", "O", "O", "Y", "Y", "O", "O", "O", "Y", "O", "Y", "O", "O", "Y", "Y", "O", "O", "Y", "O", "Y", "O", "O", "O", "Y", "Y", "O", "O", "O", "Y", "O", "Y", "O", "O", "Y", "Y", "O", "O", "Y", "O", "Y", "O", "O", "O", "Y", "Y", "O", "O", "O", "Y", "Cu", "Cu", "Cu", "Cu", "Cu", "Cu", "Au", "Au", "Au", "Au", "Au", "Au", "Cu", "Cu", "Cu", "Cu", "Cu", "Cu", "Au", "Au", "Au", "Au", "Au", "Au", "Cu", "Cu", "Cu", "Cu", "Cu", "Cu", "Au", "Au", "Au", "Au", "Au", "Au", "Cu", "Cu", "Cu", "Cu", "Cu", "Cu", "Au", "Au", "Au", "Au", "Au", "Au"], "positions_angstrom": [[-3.92, 4.39, 5.5], [-7.374, 8.434, 5.7], [-6.876, 6.312, 5.565], [-9.703, 2.736, 5.732], [-4.6, 6.423, 5.876], [-7.662, 2.129, 5.909], [-5.504, 1.663, 5.784], [-2.401, 6.682, 6.081], [-1.822, 4.477, 6.059], [-5.33, 8.624, 6.123], [-4.784, 3.307, 7.224], [-8.303, 0.817, 7.447], [-8.297, 7.821, 7.514], [-7.094, 3.423, 7.501], [-7.466, 5.655, 7.609], [-1.335, 1.385, 7.526], [-9.658, 5.267, 7.75], [-5.146, 5.54, 7.792], [-2.595, 3.245, 7.749], [-10.524, 7.386, 7.859], [-2.322, 0.101, 9.156], [-7.428, 2.013, 9.287], [-5.114, 2.201, 9.238], [-2.597, 6.333, 9.424], [-4.58, 0.002, 9.524], [-1.542, 4.313, 9.504], [-9.64, 2.306, 9.548], [-7.107, 6.431, 9.734], [-4.792, 6.62, 9.734], [-9.907, 8.563, 9.817], [-1.72, 1.218, 11.097], [-9.642, 5.394, 11.198], [-7.105, 3.055, 11.22], [-2.582, 3.374, 11.29], [-10.891, 7.281, 11.364], [-4.781, 2.96, 11.364], [-5.115, 5.175, 11.445], [-3.914, 0.801, 11.519], [-3.914, 7.835, 11.528], [-7.44, 5.26, 11.606], [-6.978, 0.015, 12.934], [-10.501, 4.184, 12.994], [-0.718, 1.928, 13.006], [-6.834, 6.794, 13.159], [-7.633, 2.164, 13.263], [-4.577, 6.478, 13.221], [-2.323, 6.162, 13.328], [-5.378, 2.389, 13.485], [-4.776, 0.137, 13.482], [-8.316, 4.314, 13.574], [-10.882, 7.704, 14.88], [-5.261, 5.101, 14.935], [-2.209, 3.531, 14.975], [-4.049, 7.79, 15.008], [-1.32, 1.358, 15.083], [-7.45, 5.683, 15.099], [-3.528, 0.952, 15.199], [-8.148, 1.287, 15.336], [-8.682, 7.56, 15.242], [-4.384, 3.084, 15.344], [-8.461, 4.434, 16.727], [-4.405, 6.32, 16.697], [-11.247, 6.468, 16.724], [-5.625, 2.044, 16.974], [-1.544, 4.323, 17.013], [-7.668, 8.616, 17.006], [-6.59, 6.631, 17.044], [-1.011, 2.128, 17.192], [-7.841, 2.326, 17.346], [-3.786, 4.198, 17.38], [-7.905, 5.628, 18.555], [-3.633, 1.021, 18.853], [-4.026, 7.503, 18.455], [-8.936, 7.598, 18.376], [-4.78, 2.946, 18.807], [-10.978, 7.264, 18.825], [-8.331, 0.962, 19.074], [-10.067, 5.108, 19.076], [-6.818, 3.709, 18.951], [-1.418, 0.845, 18.868], [-8.786, 14.703, 21.463], [-6.697, 9.1, 20.845], [-10.759, 7.562, 21.742], [-7.601, 11.886, 21.691], [-11.598, 10.096, 20.998], [-12.896, 13.45, 20.994], [-4.218, 8.206, 21.588], [-5.063, 11.133, 21.419], [-9.108, 9.697, 21.533], [-6.24, 14.08, 21.452], [-10.204, 12.487, 21.264], [-11.23, 15.564, 21.449], [-6.448, 15.545, 23.669], [-4.582, 9.769, 23.645], [-8.763, 8.203, 23.659], [-5.609, 12.513, 23.596], [-9.604, 11.31, 23.571], [-10.6, 13.963, 23.486], [-6.148, 7.58, 23.601], [-7.134, 10.307, 23.623], [-11.207, 9.201, 23.612], [-8.067, 13.428, 23.678], [-12.186, 11.883, 23.278], [-13.156, 14.562, 23.574], [-8.724, 14.732, 25.754], [-6.687, 8.972, 25.754], [-10.76, 7.532, 25.754], [-7.705, 11.852, 25.754], [-11.779, 10.412, 25.754], [-12.797, 13.292, 25.754], [-4.141, 8.252, 25.754], [-5.16, 11.132, 25.754], [-9.233, 9.692, 25.754], [-6.178, 14.012, 25.754], [-10.251, 12.572, 25.754], [-11.27, 15.453, 25.754], [-7.121, 15.299, 27.97], [-5.084, 9.538, 27.97], [-9.158, 8.098, 27.97], [-6.103, 12.419, 27.97], [-10.176, 10.978, 27.97], [-11.195, 13.859, 27.97], [-6.612, 7.378, 27.97], [-7.63, 10.258, 27.97], [-11.704, 8.818, 27.97], [-8.649, 13.139, 27.97], [-12.722, 11.699, 27.97], [-13.74, 14.579, 27.97]]}, "run_times": ["search of a film's placings with PET-MAD (128 atoms): 143 s on 16 vCPUs (AMD EPYC).", "r²SCAN+rVV10 relaxation of a slab, 5 runs (48 to 128 atoms): 57 to 718 s each on 16 vCPUs (AMD EPYC, Intel Xeon).", "r²SCAN+rVV10 levels of a slab (128 atoms): 160 s on 16 vCPUs (AMD EPYC)."]}